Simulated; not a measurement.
{"formula": "Ti2Ni2SnSb", "space_group": "I-42d", "property": "lattice thermal conductivity", "of": {"temperature_K": 300}, "method": {"name": "the phonons' Boltzmann equation with three-phonon, four-phonon and isotope scattering but none by electrons, and wave-like tunnelling between branches, on forces from r²SCAN", "program": "The DFT code, phono3py 4.13 and FourPhonon 1.3, with our own scripts for the force constants", "known_error": "In our test on six metals, against the lattice's part in published calculations that have the electrons' scattering, three came within 15% and three were about 2 to 4 times too high, and four carbides and nitrides that we checked for their high values were 4 to 9 times too high."}, "notes": ["The conductivity is a mean over directions, for the perfect lattice as it is at 0 K, whether or not that survives to this temperature.", "The force constants were fitted to the forces in 118 randomly displaced supercells, without the long-range forces of Born charges, which need a gap.", "In r²SCAN the crystal has no gap, or one of under 0.1 eV. Heat that electrons carry, which is most of a good metal's, is left out, and so is their scattering of phonons. In our test, InAs, InSb and black phosphorus, whose calculated gaps are under 0.1 eV, came within 13% of their measured conductivities. Cu, TiC and θ-TaN came within 15% of the lattice's part in published calculations that have that scattering, but W was 4 times as high. Al was about 2 to 3.5 times as high as published even without it. TiN, HfN, TaC and NbC, which were checked for their high values, were 4 to 9 times as high as published lattice parts.", "The strongest bonds set the cubic forces' share, which says little of a loosely held atom.", "The carriers' medians are weighted by the heat that each mode carries, and that of the free path needn't be the product of the other two. These medians follow whichever modes still carry the heat, so more scattering can raise them.", "Branches are counted from the lowest at each wavevector.", "The phonons' mesh has 810 wavevectors, and a listed mode's share of the heat is that of all its equivalent wavevectors together. The modes nearest Γ also stand for the longer waves that the mesh misses, so their shares, and those of the lowest frequencies, depend on the mesh.", "Tunnelling between branches is in the conductivity, and is left out of the shares of the heat and of the medians.", "The crystal is taken as perfectly ordered, and any mixing of its elements on one kind of site, as in a solid solution, would usually lower the conductivity, and greatly if their masses differ widely.", "The heat capacity and the diffusivity too are the vibrations' alone.", "The supercells' electrons are smeared by 0.2 eV, which weakens any anomaly that comes from the Fermi surface.", "Wavevectors q are in the reciprocal axes of the conventional cell.", "The values leave out spin–orbit coupling."], "caution": "Some of these results are doubtful; see the notes after them.", "structure": {"cell": {"a": 5.903, "c": 11.816}, "sites": [["Ti", "8c", 0, 0, 0.2479], ["Ni", "8d", 0.2546, 0.25, 0.125], ["Sn", "4a", 0, 0, 0], ["Sb", "4b", 0, 0, 0.5]], "relaxed_in": "r²SCAN", "starting_structure": "a guess, made by putting other elements into another crystal's structure, and relaxing or resizing it with learned potentials"}, "values": {"conductivity_W_per_m_K": 12, "conductivity_by_axis_W_per_m_K": {"a": 12, "b": 12, "c": 12}, "isotopically_pure_conductivity_W_per_m_K": 13, "conductivity_in_100_nm_grains_W_per_m_K": 7.0, "conductivity_by_axis_within_one_100_nm_grain_W_per_m_K": {"a": 7.1, "b": 7.1, "c": 6.8}, "frequency_below_which_heat_is_carried_in_100_nm_grains_cm-1": {"50%": 83, "90%": 197}, "percent_of_heat_by_the_lowest_three_branches_in_100_nm_grains": 67, "lattice_thermal_diffusivity_mm2_per_s": 5.5, "isochoric_heat_capacity_MJ_per_m3_K": 2.25, "heat_carriers": {"median_free_path_nm": 66, "median_speed_km_per_s": 2.9, "median_lifetime_ps": 23, "percent_of_heat_capacity_that_carries_half_the_heat": 1.4}, "frequency_below_which_heat_is_carried_cm-1": {"50%": 71, "90%": 131}, "percent_of_heat_by_frequency_cm-1": {"0 to 25": 6, "25 to 50": 23, "50 to 75": 23, "75 to 100": 27, "100 to 125": 8, "125 to 150": 4, "150 to 175": 0, "175 to 200": 2, "200 to 225": 3, "over 225": 3}, "percent_of_heat_by_branch": {"1": 24, "2": 25, "3": 30, "4": 3, "5": 2, "6": 1, "7 to 36": 15}, "modes_that_carry_the_most_heat": [{"branch": 3, "at": "q = (1/9, 0, 1/5)", "equivalent_wavevectors": 8, "frequency_cm-1": 47, "speed_km_per_s": 5.4, "lifetime_ps": 53, "percent_of_heat": 4.1}, {"branch": 3, "at": "q = (1/9, 1/9, 1/5)", "equivalent_wavevectors": 8, "frequency_cm-1": 58, "speed_km_per_s": 5.3, "lifetime_ps": 51, "percent_of_heat": 3.4}, {"branch": 3, "at": "q = (1/9, 0, 0)", "equivalent_wavevectors": 4, "frequency_cm-1": 36, "speed_km_per_s": 5.6, "lifetime_ps": 52, "percent_of_heat": 2.6}, {"branch": 3, "at": "q = (1/9, 1/9, 0)", "equivalent_wavevectors": 4, "frequency_cm-1": 50, "speed_km_per_s": 5.4, "lifetime_ps": 52, "percent_of_heat": 2.1}, {"branch": 2, "at": "q = (1/9, 0, 0)", "equivalent_wavevectors": 4, "frequency_cm-1": 20, "speed_km_per_s": 3.1, "lifetime_ps": 140, "percent_of_heat": 2.1}, {"branch": 3, "at": "q = (2/9, 1/9, 1/5)", "equivalent_wavevectors": 16, "frequency_cm-1": 82, "speed_km_per_s": 5.0, "lifetime_ps": 21, "percent_of_heat": 2.0}, {"branch": 1, "at": "q = (1/9, 0, 0)", "equivalent_wavevectors": 4, "frequency_cm-1": 19, "speed_km_per_s": 3.0, "lifetime_ps": 140, "percent_of_heat": 2.0}, {"branch": 3, "at": "q = (1/9, 0, 2/5)", "equivalent_wavevectors": 8, "frequency_cm-1": 71, "speed_km_per_s": 5.2, "lifetime_ps": 34, "percent_of_heat": 1.9}], "heat_capacity_weighted_anharmonic_linewidth_percent_of_frequency": 0.69, "cubic_forces_at_classical_thermal_displacements_percent_of_harmonic": 16, "four_phonon_percent_of_heat_carrying_phonons_scattering": 4, "tunnelling_percent_of_conductivity": 3}, "ground_state": {"method": "r²SCAN", "program": "dft", "energy_above_hull_meV_per_atom": 10, "magnetic_order": "none"}, "notes_on_the_results": {"notes": ["Its phonons live so long that scattering by electrons, which is left out, may well dominate. So the conductivity may be several times too high, and fall too fast with temperature.", "The conductivity would be 5% higher without four-phonon scattering, and 2% lower in the relaxation-time approximation.", "Our own correction for the longest sound waves, which phono3py's mesh samples poorly, gives 10% of the conductivity.", "The grains' walls are taken to scatter every phonon. The conductivity in grains includes 0.41 W/(m K) of tunnelling, which was calculated again with the walls' scattering added to the modes' widths. The values by axis within one grain include tunnelling.", "Tunnelling isn't calculated again for the mean values without four-phonon scattering and with one isotope of each element, but is held at 0.42 W/(m K).", "By the fitted force constants, the lowest optical mode at Γ is 103 cm⁻¹, moving the atoms mostly perpendicular to c, with 44% of its kinetic energy on Sn, 27% on Sb, 18% on Ni and 11% on Ti; and the lowest mode of the waves that double the cell, at the zone-boundary point q = (0, 0, 1), is 76 cm⁻¹, moving the atoms mostly perpendicular to c, with 34% of its kinetic energy on Sn, 26% on Sb, 23% on Ni and 16% on Ti. A mode can be low because its atoms are heavy, so these shares needn't show which atom is held most loosely.", "A separate calculation of its harmonic spectrum, by frozen waves, found no imaginary mode at its own wavevectors."]}, "run_times": {"this_property": ["Drawing of randomly displaced supercells: 2 s on 4 vCPUs (Intel Xeon).", "r²SCAN single point, 122 runs: from 19 s (36 atoms, 36 k-points) to 3.7 min (60 atoms, 60 k-points) on 16 vCPUs, summing to 2.4 h.", "phono3py and FourPhonon, phonon Boltzmann transport with three-phonon scattering and randomly sampled four-phonon processes, after a fit of force constants to given forces (12 atoms, 810 three-phonon q-points): 4.8 min on 16 vCPUs (AMD EPYC).", "Together these used 39 vCPU-hours."]}}